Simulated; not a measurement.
{"formula": "Cu2Ge", "space_group": "P-62m", "property": "pair of antisites", "of": {"defect": "Cu and Ge on each other's sites", "charge": 0}, "method": {"name": "r²SCAN supercell, relaxed in a fixed cell", "program": "dft", "known_error": "It wasn't checked against measurement; in our tests larger cells changed it by up to 0.52 eV, and may change it by more where the two atoms aren't neighbours or leave their sites."}, "notes": ["Two nearby atoms of unlike elements, from among Cu and Ge, were exchanged in a supercell of 81 atoms that repeats every 10.9 Å, and all atoms were relaxed in the fixed cell.", "An element's sites are numbered in the order in which the structure lists them."], "caution": "The crystal's structure or ground state is in some doubt; see the notes after the results.", "structure": {"cell": {"a": 7.015, "c": 2.775}, "sites": [["Cu", "3f", 0.3649, 0, 0], ["Cu", "3g", 0.6978, 0, 0.5], ["Ge", "1a", 0, 0, 0], ["Ge", "2d", "1/3", "2/3", 0.5]], "relaxed_in": "r²SCAN", "starting_structure": "a calculated one from the Alexandria database"}, "values": {"energy_to_exchange_two_nearby_atoms_eV": 0.49}, "ground_state": {"method": "r²SCAN", "program": "dft", "energy_above_hull_meV_per_atom": 120, "magnetic_order": "none"}, "notes_on_the_results": {"notes": ["The cheapest pair is Cu2–Ge2 (2.45 Å), whose exchange takes 0.49 eV.", "The mean distance to the atoms that were nearest to each site goes from 2.64 to 2.72 Å with Ge on Cu2's site (7 Cu and 3 Ge, which end at 2.37 to 3.03 Å) and from 2.57 to 2.57 Å with Cu on Ge2's site (8 Cu and 1 Ge, which end at 2.37 to 2.71 Å). Those atoms are each site's nearest before the swap, and needn't be so afterwards.", "A learned potential (PET-OMat) gave DFT its first guesses, and found no other low minimum by pushing the atoms around this pair, leaving aside any in which it goes back. Also relaxed: Cu1–Ge1 (2.56 Å), 0.12 eV higher; Cu2–Ge1 (2.53 Å), 0.20 eV higher; Cu1–Ge2 (2.63 Å), 0.21 eV higher. Part of that comparison is only on the relaxation's coarser k-points.", "The remaining notes are on the crystal's structure and ground state.", "Another structure of this formula, one from Alexandria in space group P4/nmm, lies 39 meV per atom below the crystal."]}, "run_times": {"this_property": ["The learned potential PET-OMat, relaxations of a supercell with an antisite pair (81 atoms, 4 defect positions): 43 s on 16 vCPUs (AMD EPYC).", "r²SCAN relaxation in a fixed cell, 5 runs (81 atoms, 3×3×3 k-mesh): from 1.8 min (5 steps) to 3.1 min (4 steps) on 16 vCPUs, summing to 13 min.", "r²SCAN single point, 11 runs: from 42 s (9 atoms, 1,575 k-points) to 15 min (81 atoms, 3×3×3 k-mesh, spin-polarised) on 16 vCPUs, summing to 65 min.", "r²SCAN single point (9 atoms, 243 k-points): 89 s on 4 vCPUs (Intel Xeon).", "Together these used 21 vCPU-hours.", "Its runs, timed or not, include those on the perfect crystal."]}}